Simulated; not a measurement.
{"formula": "Hf2TiIn3", "space_group": "Cmmm", "property": "electric field gradients and quadrupole couplings", "method": {"name": "r²SCAN", "program": "dft", "known_error": "In our tests on 74 crystals, none a known magnet or with a U, 83 quadrupole couplings lay typically 10% from the measured ones, but small ones can be far off, and in four salts with nearly degenerate d orbitals Fe's Mössbauer splittings were mostly 1.6 to 3 times too large."}, "notes": ["The gradients are for atoms at rest. Vzz is the tensor's principal value of largest size. A coupling is the size of eQVzz/h, for the isotope's tabulated quadrupole moment Q (Stone, IAEA, INDC(NDS)-0833, 2021). A site's number counts its element's sites in the structure's order.", "Spin–orbit coupling is left out, which can move the gradients at and beside Hf and In. In our tests it moved some heavy elements' by next to nothing, and Bi's in Bi₂Se₃ by over half.", "The gradients are those of the magnetic state, whose order, uneven filling of the orbitals or slight distortion can give a site a gradient or an asymmetry that the structure's symmetry forbids. Where it makes a site's atoms differ, the largest is given. An NQR line leaves out the hyperfine field of that order, which would split it.", "The remaining notes are on the crystal's structure and ground state.", "r²SCAN can give a metal moments that are too large, or that the real one lacks, and can choose the wrong order."], "caution": "Some of these results are doubtful; see the notes after them.", "structure": {"cell": {"a": 4.329, "b": 12.967, "c": 4.419}, "sites": [["Hf", "4i", 0, 0.3356, 0], ["Ti", "2a", 0, 0, 0], ["In", "2c", 0.5, 0, 0.5], ["In", "4j", 0, 0.1644, 0.5]], "relaxed_in": "r²SCAN", "starting_structure": "a calculated one from the Alexandria database"}, "values": {"sites": {"Hf": {"Vzz_1e21_V_per_m2": 13.2, "asymmetry": 0.1, "isotope": "177Hf", "quadrupole_coupling_size_MHz": 1076, "highest_NQR_line_MHz": 230}, "Ti": {"Vzz_1e21_V_per_m2": 2.4, "asymmetry": 0.22, "isotope": "49Ti", "quadrupole_coupling_size_MHz": 14.3, "highest_NQR_line_MHz": 3.05}, "In1": {"Vzz_1e21_V_per_m2": -13.5, "asymmetry": 0.38, "Vzz_axis": "along c", "isotope": "115In", "quadrupole_coupling_size_MHz": 252, "highest_NQR_line_MHz": 41.5}, "In2": {"Vzz_1e21_V_per_m2": -13.8, "asymmetry": 0.21, "Vzz_axis": "along c", "isotope": "115In", "quadrupole_coupling_size_MHz": 258, "highest_NQR_line_MHz": 42.8}}}, "ground_state": {"method": "r²SCAN", "program": "dft", "energy_above_hull_meV_per_atom": 0, "magnetic_order": "antiferromagnetic"}, "notes_on_the_results": {"notes": ["By Löwdin's projections, In1's p orbital along the axis of Vzz holds 1.00 electrons, and the two across it 0.74 each on average; In2's p orbital along the axis of Vzz holds 0.97 electrons, and the two across it 0.72 each on average. These counts move charge from anions to cations, so they compare only between sites with like neighbours, and to about 0.03 electron. In our tests such counts followed large changes of a gradient, but not always those of about 10%.", "At Hf and Ti, a coarser mesh of k-points may change the gradient by up to a quarter, or by 0.04 × 10²¹ V/m² where it is small."]}, "run_times": {"this_property": ["r²SCAN single point with electric field gradients, 2 runs (12 atoms, spin-polarised): 42 s (400 k-points) and 59 s (750 k-points) on 16 vCPUs (AMD EPYC).", "r²SCAN single point (12 atoms, 400 k-points, spin-polarised): 49 s on 16 vCPUs (AMD EPYC).", "Together these used 40 vCPU-minutes."]}}